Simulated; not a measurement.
{"conductor": "RuAl (CsCl type)", "space_group": "Pm-3m (221)", "shape": "a free-standing (100) film with both faces ending in Al", "atoms_in_the_bare_cut's_repeat": "Al3Ru2", "cover_on_the_upper_face": "Cl", "nominal_thickness_nm_at_r²SCAN's_lattice": 0.75, "series": ["The (100) films of RuAl (CsCl type) with both faces ending in Al, with Cl on the upper face", "Covers on the 0.75 nm (100) film of RuAl (CsCl type) with both faces ending in Al"], "about": "The ballistic conductance counts the channels that are open along the current, with the atoms at rest. It's the most that this perfect periodic structure could pass, with ideal contacts, and isn't a resistivity: a real line conducts far less once it's longer than a mean free path, and roughness can scatter its surface's states most.", "method": "Plane-wave PAW DFT in VASP, in r²SCAN, PBEsol and RPBE, at 450 eV, with the datasets Al, Cl and Ru_pv, about 13 Å of vacuum and no dipole correction. The structure is r²SCAN's, and in PBEsol and RPBE it's scaled evenly to that method's own bulk volume, without being relaxed again. The self-consistent run, which gives the work function, has a Gaussian smearing of 0.06 eV, and k-points that span 60 Å or more. In its fixed potential we took the bands and their slopes at 490 k-points in r²SCAN, on a mesh that is 3 times as fine near the Fermi level. Our own script then continued each level linearly across its cell of that mesh, found the chemical potential at 300 K, and averaged the number of open channels over the electrons' energies. The bulk's values are calculated likewise, along the same direction. The nominal thickness is that of a layer that holds the conductor's atoms at the bulk's mean volume for an atom. The adsorption energy is over the bare film and half of a molecule of Cl2, at 0 K and with no zero-point energy, so a negative one binds. 1 fΩ m² is 10⁻¹⁵ Ω m², and one quantum is 77.5 µS.", "structure_found_by": "It's a flat cut through the crystal. It keeps r²SCAN's bulk lattice along its plane, in the shortest repeat. PBEsol relaxed all its atoms, both as cut and from a shaken start with no symmetry. The shaken one ended no lower, to within 4 meV, so r²SCAN then relaxed the other. Longer repeats and other packings weren't searched, so it needn't be the lowest form, and a real film might reconstruct or break up. One Cl atom in each 2 of those repeats was then set on the upper face at 6 places in turn, and the whole film was shaken and relaxed in PBEsol. Those ended up to 0.00 eV apart, and r²SCAN relaxed the lowest, in any symmetry that it nearly had and that cost it no energy. Other coverages, other orders and starts beneath the face weren't tried. The cover has one atom in every 2 repeats of the bare film, or 5.6 per nm². It's perfectly ordered, so it changes the bands but scatters nothing. Its atoms lie 4.2 Å apart, in rows that are 4.2 Å apart and run at 45° to [010] and 0° to [011]. r²SCAN's relaxation has 0.1 eV of smearing, and k-points that span 40 Å or more. With those it also tried a start with parallel moments and one with mixed signs. No moment of 0.1 μB stayed that lowers the cell by 3 meV, so the final runs start with no spin.", "tests": "Our sums gave free electrons' exact conductance within 1% in one, two and three dimensions, but they can miscount at a node or a small gap, usually upwards, unless the mesh there is very fine. Several metals' bulk conductances are within about 1% of those that a second code, our DFT code, gave by another method, and CoSi's and CuAl2's within 3%. A finer mesh moved most tested bulks' by at most about 1%. In seven films, of Cu, Ru, Mo, NiAl, MoP, CoSi and NbAs, a cutoff of 600 eV, 5 Å more vacuum, denser k-points or a finer mesh for the bands moved r²SCAN's conductance by at most 1.1%, its excess energy by 0.4% and its work function by 0.03 eV (0.7%). ", "lab_check": "The conductance hasn't been checked against measurements. The work functions missed our check, on 24 clean faces of ten elements, in films of 1.5 nm or more, against Derry, Kern and Worth's recommended values (as arXiv:1902.07811 quotes them). On average r²SCAN's were 0.28 eV (5.9%) off, PBEsol's 0.20 eV (4.2%) and RPBE's 0.41 eV (8.7%), mostly too low, where our mark was 5%. Their changes between faces were 38 to 43% off, against a mark of 35%, though about 89% had the right sign.", "results": {"r²SCAN": {"ballistic_conductance_along": {"[010]": {"in_quanta_of_2e2_over_h_per_nm_of_width": 5.55, "per_area_of_the_cross_section_per_fOhm_m2": 0.576, "the_bulk's_per_fOhm_m2": 1.27, "over_the_bulk's": 0.455, "over_the_bare_film's": 1.16, "quanta_with_the_chemical_potential_shifted_by_eV": {"-0.2": 8.19, "-0.1": 7.12, "+0.1": 4.56, "+0.2": 4.87}, "conductivity_over_the_bulk's_if_all_states_had_one_lifetime": 0.414}, "[011]": {"in_quanta_of_2e2_over_h_per_nm_of_width": 5.77, "per_area_of_the_cross_section_per_fOhm_m2": 0.599, "the_bulk's_per_fOhm_m2": 1.36, "over_the_bulk's": 0.44, "over_the_bare_film's": 1.25, "quanta_with_the_chemical_potential_shifted_by_eV": {"-0.2": 7.92, "-0.1": 7.15, "+0.1": 4.89, "+0.2": 4.99}, "conductivity_over_the_bulk's_if_all_states_had_one_lifetime": 0.414}}, "density_of_states_at_the_chemical_potential_per_eV_and_atom_of_the_conductor": 0.371, "the_bulk's_density_of_states": 0.773, "mean_of_the_two_faces'_work_functions_eV": 4.65, "adsorption_energy_eV_per_atom": -2.62}, "PBEsol": {"lengths_scaled_by": 0.9978, "ballistic_conductance_along": {"[010]": {"in_quanta_of_2e2_over_h_per_nm_of_width": 5.57, "per_area_of_the_cross_section_per_fOhm_m2": 0.58, "the_bulk's_per_fOhm_m2": 1.28, "over_the_bulk's": 0.453, "over_the_bare_film's": 1.13, "quanta_with_the_chemical_potential_shifted_by_eV": {"-0.2": 8.48, "-0.1": 7.28, "+0.1": 4.65, "+0.2": 5.13}, "conductivity_over_the_bulk's_if_all_states_had_one_lifetime": 0.41}, "[011]": {"in_quanta_of_2e2_over_h_per_nm_of_width": 5.74, "per_area_of_the_cross_section_per_fOhm_m2": 0.598, "the_bulk's_per_fOhm_m2": 1.37, "over_the_bulk's": 0.436, "over_the_bare_film's": 1.23, "quanta_with_the_chemical_potential_shifted_by_eV": {"-0.2": 8.1, "-0.1": 7.19, "+0.1": 4.91, "+0.2": 5.13}, "conductivity_over_the_bulk's_if_all_states_had_one_lifetime": 0.41}}, "density_of_states_at_the_chemical_potential_per_eV_and_atom_of_the_conductor": 0.37, "the_bulk's_density_of_states": 0.794, "mean_of_the_two_faces'_work_functions_eV": 4.59, "adsorption_energy_eV_per_atom": -2.46}, "RPBE": {"lengths_scaled_by": 1.0125, "ballistic_conductance_along": {"[010]": {"in_quanta_of_2e2_over_h_per_nm_of_width": 5.49, "per_area_of_the_cross_section_per_fOhm_m2": 0.563, "the_bulk's_per_fOhm_m2": 1.24, "over_the_bulk's": 0.454, "over_the_bare_film's": 1.15, "quanta_with_the_chemical_potential_shifted_by_eV": {"-0.2": 8.42, "-0.1": 7.24, "+0.1": 4.51, "+0.2": 4.89}, "conductivity_over_the_bulk's_if_all_states_had_one_lifetime": 0.412}, "[011]": {"in_quanta_of_2e2_over_h_per_nm_of_width": 5.65, "per_area_of_the_cross_section_per_fOhm_m2": 0.58, "the_bulk's_per_fOhm_m2": 1.33, "over_the_bulk's": 0.437, "over_the_bare_film's": 1.25, "quanta_with_the_chemical_potential_shifted_by_eV": {"-0.2": 8.03, "-0.1": 7.16, "+0.1": 4.77, "+0.2": 4.9}, "conductivity_over_the_bulk's_if_all_states_had_one_lifetime": 0.412}}, "density_of_states_at_the_chemical_potential_per_eV_and_atom_of_the_conductor": 0.408, "the_bulk's_density_of_states": 0.855, "mean_of_the_two_faces'_work_functions_eV": 4.54, "adsorption_energy_eV_per_atom": -2.33}}, "agreement_on_the_conductance_per_area": {"[010]": {"range_across_methods_as_percent_of_their_mean": 3, "it_is": "below the bulk's in every method"}, "[011]": {"range_across_methods_as_percent_of_their_mean": 3, "it_is": "below the bulk's in every method"}}, "inside_the_film": {"about": "In r²SCAN. The shares of the conductance along [010] weigh each state by its projections on the atoms' spheres, which favour d orbitals.", "layers": 5, "spacings_of_the_top_layers_in_the_bulk_and_here_A": [[1.492, 1.358], [1.492, 1.518], [1.492, 1.576]], "the_cover": {"atoms_per_nm2": 5.6, "height_over_the_conductor's_highest_atom_A": 2.15, "bonds_within_1.25_times_its_shortest_A": {"Al": [2.15]}, "percent_of_the_conductance": 1.9}, "percent_of_the_conductance_by_layer_from_the_top": [["Al2", 2.5], ["Ru2", 61.3], ["Al2", 1.6], ["Ru2", 31.0], ["Al2", 1.7]]}, "structure_in_r²SCAN": {"repeat_A": [[2.983, 2.983, 0.0], [-2.983, 2.983, 0.0]], "currents'_directions": {"[010]": [1.0, 0.0, 0.0], "[011]": [0.707, 0.707, 0.0]}, "atoms_A": [["Al", 1.428, 1.449, 7.647], ["Ru", 2.92, 2.941, 8.869], ["Al", 1.428, 1.449, 10.46], ["Ru", 2.92, 2.941, 11.964], ["Al", 1.428, 1.449, 13.425], ["Al", 1.428, 4.432, 7.639], ["Ru", 2.92, 5.924, 8.869], ["Al", 1.428, 4.432, 10.431], ["Ru", 2.92, 5.924, 11.964], ["Al", 1.428, 4.432, 13.219], ["Cl", 1.428, 1.449, 15.573]]}, "run_times": ["r²SCAN relaxation of a bulk crystal, in VASP, 3 runs (1 to 2 atoms): 12 to 28 s each on 16 vCPUs (AMD EPYC).", "r²SCAN bands of a bulk crystal, in VASP (2 atoms): 431 s on 16 vCPUs (Intel Xeon).", "PBEsol relaxation of a bulk crystal, in VASP, 4 runs (1 to 2 atoms): 6 to 12 s each on 16 vCPUs (AMD EPYC, Intel Xeon).", "PBEsol bands of a bulk crystal, in VASP (2 atoms): 132 s on 16 vCPUs (Intel Xeon).", "RPBE relaxation of a bulk crystal, in VASP, 4 runs (1 to 2 atoms): 6 to 16 s each on 16 vCPUs (AMD EPYC).", "RPBE bands of a bulk crystal, in VASP (2 atoms): 176 s on 16 vCPUs (Intel Xeon).", "PBEsol relaxation of a film, in VASP, 9 runs (5 to 11 atoms): 53 to 1,267 s each on 16 vCPUs (AMD EPYC, Intel Xeon).", "r²SCAN relaxation of a film, in VASP, 2 runs (5 to 11 atoms): 105 to 172 s each on 16 vCPUs (AMD EPYC).", "r²SCAN single point of a film, in VASP, 5 runs (5 to 11 atoms): 89 to 486 s each on 16 vCPUs (AMD EPYC).", "r²SCAN bands of a film, in VASP, 2 runs (5 to 11 atoms): 2,042 to 3,370 s each on 16 vCPUs (AMD EPYC).", "r²SCAN single point of a bulk crystal, in VASP, 2 runs (1 to 2 atoms): 20 to 62 s each on 16 vCPUs (AMD EPYC, Intel Xeon).", "PBEsol bands of a film, in VASP, 2 runs (5 to 11 atoms): 581 to 1,279 s each on 16 vCPUs (AMD EPYC).", "PBEsol single point of a bulk crystal, in VASP, 2 runs (1 to 2 atoms): 5 to 20 s each on 16 vCPUs (AMD EPYC).", "RPBE bands of a film, in VASP, 2 runs (5 to 11 atoms): 441 to 1,266 s each on 16 vCPUs (AMD EPYC).", "RPBE single point of a bulk crystal, in VASP, 2 runs (1 to 2 atoms): 37 to 64 s each on 16 vCPUs (AMD EPYC).", "PBEsol relaxation of a film, in VASP, which ended unfinished (11 atoms): 1,056 s on 16 vCPUs (AMD EPYC).", "r²SCAN relaxation of a molecule, in VASP, 2 runs (2 atoms): 20 to 36 s each on 16 vCPUs (Intel Xeon).", "r²SCAN single point of a molecule, in VASP (2 atoms): 18 s on 16 vCPUs (AMD EPYC).", "PBEsol single point of a film, in VASP (5 atoms): 39 s on 16 vCPUs (Intel Xeon).", "PBEsol relaxation of a molecule, in VASP, 2 runs (2 atoms): 10 to 11 s each on 16 vCPUs (Intel Xeon).", "PBEsol single point of a molecule, in VASP (2 atoms): 6 s on 16 vCPUs (Intel Xeon).", "RPBE single point of a film, in VASP (5 atoms): 58 s on 16 vCPUs (AMD EPYC).", "RPBE relaxation of a molecule, in VASP, 2 runs (2 atoms): 8 to 14 s each on 16 vCPUs (AMD EPYC).", "RPBE single point of a molecule, in VASP (2 atoms): 9 s on 16 vCPUs (AMD EPYC)."]}